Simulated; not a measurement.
{"material": "amorphous As₁₁Ge₁₁Se₇₈", "nominal_atomic_percent": {"As": 11.0, "Ge": 11.0, "Se": 78.0}, "how_its_cells_were_made": "A learned potential (a NEP) cooled 6 melts of about 100 atoms (starting temperature 1200 K) at 0.7 K/ps, under 0.3 GPa, and another, PET-MAD, annealed them. VASP, in r²SCAN+rVV10 without spin, then relaxed each glass's atoms and volume at 0 K. The melts were cooled under a load, which was chosen to bring six trial glasses near their measured densities. So fast a quench leaves more disorder than a real glass has, and the composition may really crystallise or unmix.", "cell": "Number 1 of 6. One cell's values scatter about the glass's.", "atoms_in_the_cell": {"As": 10, "Ge": 11, "Se": 76}, "structure": {"method": "A learned potential's quench, last relaxed in r²SCAN+rVV10 by our DFT code.", "cubic_cell_side_angstrom": 14.546, "positions_angstrom": {"As": [[12.9, 10.11, 11.74], [1.85, 3.07, 7.75], [11.23, 3.49, 5.74], [5.07, 11.3, 11.15], [8.92, 5.47, 9.91], [2.62, 14.29, 7.34], [10.74, 12.54, 6.54], [6.45, 3.09, 1.1], [7.81, 13.74, 14.5], [12.12, 4.03, 9.16]], "Ge": [[0.59, 8.91, 6.23], [14.25, 5.55, 5.73], [4.44, 6.66, 10.5], [14.04, 12.45, 5.98], [1.38, 11.37, 11.16], [7.16, 8.49, 4.91], [7.0, 6.22, 2.8], [4.01, 0.95, 2.56], [9.25, 2.28, 8.61], [11.79, 13.67, 3.44], [4.08, 8.08, 6.99]], "Se": [[11.93, 5.75, 5.29], [3.19, 11.86, 9.72], [14.27, 13.13, 11.1], [14.14, 8.46, 4.11], [3.97, 9.86, 12.75], [14.21, 3.67, 10.35], [2.24, 11.31, 13.39], [3.31, 8.31, 9.23], [2.8, 9.6, 5.75], [6.1, 0.67, 3.76], [11.44, 1.7, 9.3], [8.03, 6.3, 4.94], [4.05, 5.88, 6.07], [2.95, 13.39, 2.17], [14.42, 6.54, 0.3], [5.09, 6.28, 13.96], [13.02, 1.14, 3.89], [6.3, 14.52, 11.08], [9.92, 3.12, 3.78], [7.86, 3.28, 10.23], [8.08, 6.7, 11.8], [7.81, 10.33, 13.41], [8.63, 6.07, 1.04], [14.5, 1.5, 0.9], [5.54, 11.54, 3.97], [11.37, 13.59, 1.12], [11.23, 8.54, 11.0], [6.47, 7.93, 10.64], [9.27, 4.05, 7.02], [2.12, 0.4, 12.65], [3.42, 2.18, 11.69], [0.84, 6.48, 3.84], [14.31, 8.9, 0.51], [9.75, 13.72, 4.69], [2.34, 2.37, 3.59], [9.17, 13.15, 8.3], [0.34, 6.95, 7.56], [5.07, 13.22, 12.59], [0.97, 1.01, 8.62], [11.85, 2.62, 2.49], [9.01, 13.53, 12.38], [10.54, 6.69, 2.25], [10.96, 4.94, 11.07], [5.0, 12.3, 1.82], [9.84, 9.58, 9.41], [8.13, 11.51, 0.85], [4.58, 4.55, 9.48], [0.18, 1.67, 13.14], [8.02, 0.5, 7.62], [5.74, 5.07, 7.5], [12.38, 11.94, 10.29], [14.03, 10.61, 7.46], [12.62, 13.99, 7.07], [9.89, 8.03, 7.61], [3.26, 6.05, 12.5], [4.58, 1.77, 0.42], [1.33, 3.29, 1.69], [9.67, 11.26, 12.31], [3.55, 1.8, 6.48], [8.82, 10.21, 4.81], [1.47, 13.55, 5.32], [5.34, 4.53, 2.65], [10.8, 9.01, 2.12], [9.44, 0.38, 1.26], [0.35, 9.3, 10.62], [13.15, 11.77, 3.85], [5.82, 8.3, 2.96], [5.44, 13.59, 5.25], [6.5, 4.46, 13.61], [12.05, 9.41, 0.16], [6.19, 9.13, 6.96], [10.67, 8.97, 5.63], [0.04, 3.26, 6.15], [13.26, 6.13, 12.88], [4.47, 1.06, 9.97], [0.08, 5.9, 10.92]]}}, "density": {"method": "The volume that VASP's r²SCAN+rVV10 gave after the learned potential's quench.", "known_error": "It was about 4% under the measured density in 32 chalcogenide glasses and films.", "g_per_cm3": 4.07}, "thermal_conductivity": {"method": "Calculated by the harmonic theory of Allen and Feldman, in r²SCAN+rVV10 without spin, by our plane-wave PAW DFT code. That relaxed the cell's atoms again at its volume, to 0.003 eV/Å, and found its force constants by perturbation theory, at 300 eV and Γ. They were interpolated to 4×4×4 wavevectors, with the long-ranged forces of the Born charges. A mode's diffusivity sums its couplings to the others by the heat flux, and we gave that sum's delta function a Gaussian's standard deviation of 0.39 meV, which is four spacings of the lower half of the modes. The modes have Bose–Einstein statistics, and the structure is frozen at every temperature. Anharmonicity, the long free paths of sound waves, any electrons' heat and a film's interfaces are left out.", "known_error": "It usually reads low, and it failed its check on changes. For about 35 chalcogenide glasses and films at room temperature, it gave a median of about 0.75 of the measured value, and 0.6 to 1.15 for eight in ten. Most bulk selenides read about 0.7, as did Ge₂Sb₂Te₅, the best-measured film, while one laboratory's films and two Te-rich glasses mostly read high. It followed the changes among bulk Ge–Ga–Se glasses, but among like tellurides it did worse than assuming none. Other temperatures are unchecked, and many such glasses soften or crystallise below 600 K.", "cautions": ["Some of these results are doubtful; see the notes after them."], "at_300_k_w_per_m_k": 0.115, "along_x_y_and_z_at_300_k_w_per_m_k": [0.119, 0.108, 0.117], "by_temperature_w_per_m_k": {"100 K": 0.104, "150 K": 0.11, "200 K": 0.113, "250 K": 0.114, "300 K": 0.115, "400 K": 0.115, "500 K": 0.116, "600 K": 0.116}, "notes_on_the_results": {"cautions": ["In this cell, some interpolated modes away from Γ are imaginary, and are left out."]}}, "dielectric_response": {"method": "Perturbation theory in r²SCAN+rVV10 by our DFT code, on one shifted k-point, with the ions' part from the harmonic modes at Γ. One soft mode can dominate that part in a cell.", "known_error": "These weren't checked against measurements, and defect levels in a quenched cell's gap can inflate them. In 99 chalcogenide cells the electronic constant was a median 6% above that of a method in VASP, and the static one 9%.", "electronic_dielectric_constant": 6.27, "static_dielectric_constant": 7.66, "mean_born_charges_e": {"As": 1.52, "Ge": 2.33, "Se": -0.54}}, "run_times": ["r²SCAN+rVV10 relaxation, perturbation theory with a field and Allen–Feldman sums in our DFT code (97 atoms): 1,104 s on 16 vCPUs (AMD EPYC)."]}